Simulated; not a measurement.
{"formula": "C16H20Mo6N6O22Zn", "space_group": "P-1", "property": "electric field gradients and quadrupole couplings", "method": {"name": "r²SCAN+rVV10", "program": "dft", "known_error": "In our tests on 74 crystals, 83 quadrupole couplings of various elements lay typically 10% from the measured ones, and within 25% four times in five, though small ones can be far off."}, "notes": ["The gradients are for atoms at rest. Vzz is the tensor's principal value of largest size. A coupling is the size of eQVzz/h, for the isotope's tabulated quadrupole moment Q (Stone, IAEA, INDC(NDS)-0833, 2021). A site's number counts its element's sites in the structure's order.", "Our tests had no ²H, and no ¹⁴N in a molecule. Where water or a CH₃, NH₃ or NH₄ group turns, a measured coupling is an average, and can be far smaller.", "The remaining notes are on the crystal's structure and ground state.", "The gap in r²SCAN+rVV10 is typically 20 to 30% too narrow, by our tests."], "caution": "Some of these results are doubtful; see the notes after them.", "structure": {"cell": {"a": 7.606, "b": 9.981, "c": 10.202, "alpha": 106.76, "beta": 92.32, "gamma": 99.19}, "sites": [["Zn", "1a", 0, 0, 0], ["Mo", "2i", 0.0065, 0.9044, 0.6189], ["Mo", "2i", 0.3044, 0.1958, 0.6414], ["Mo", "2i", 0.4913, 0.0727, 0.3574], ["C", "2i", 0.1618, 0.7152, 0.8838], ["C", "2i", 0.1693, 0.6079, 0.3], ["C", "2i", 0.1862, 0.6398, 0.0665], ["C", "2i", 0.2155, 0.5393, 0.3918], ["C", "2i", 0.2212, 0.6096, 0.929], ["C", "2i", 0.2253, 0.5693, 0.1672], ["C", "2i", 0.3248, 0.4596, 0.1319], ["C", "2i", 0.3704, 0.3968, 0.2286], ["O", "2i", -0.0015, 0.7278, 0.5933], ["O", "2i", 0.0133, 0.0267, 0.2057], ["O", "2i", 0.0475, 0.1272, 0.5944], ["O", "2i", 0.2535, 0.96, 0.6197], ["O", "2i", 0.2586, 0.088, 0.4102], ["O", "2i", 0.2648, 0.1055, 0.0171], ["O", "2i", 0.3153, 0.2382, 0.8181], ["O", "2i", 0.3346, 0.3556, 0.6055], ["O", "2i", 0.4253, 0.7531, 0.6263], ["O", "2i", 0.4498, 0.993, 0.1836], ["O", "2i", 0.4814, 0.8736, 0.4046], ["N", "2i", 0.094, 0.8043, 0.9853], ["N", "2i", 0.1082, 0.7565, 0.0943], ["N", "2i", 0.316, 0.4381, 0.355], ["H", "2i", 0.0713, 0.8143, 0.185], ["H", "2i", 0.091, 0.691, 0.3338], ["H", "2i", 0.1637, 0.7301, 0.7833], ["H", "2i", 0.1761, 0.5636, 0.4952], ["H", "2i", 0.2779, 0.5215, 0.8692], ["H", "2i", 0.3048, 0.1364, 0.9389], ["H", "2i", 0.3489, 0.3906, 0.4273], ["H", "2i", 0.3519, 0.0561, 0.0466], ["H", "2i", 0.3663, 0.4218, 0.0295], ["H", "2i", 0.4501, 0.3143, 0.2097]], "relaxed_in": "r²SCAN+rVV10", "starting_structure": "a measured one from the Crystallography Open Database"}, "values": {"sites": {"Zn": {"Vzz_1e21_V_per_m2": -1.53, "asymmetry": 0.95, "isotope": "67Zn", "quadrupole_coupling_size_MHz": 4.52, "highest_NQR_line_MHz": 1.21}, "Mo1": {"Vzz_1e21_V_per_m2": -7.21, "asymmetry": 0.25, "isotope": "95Mo", "quadrupole_coupling_size_MHz": 3.84, "highest_NQR_line_MHz": 1.14}, "Mo2": {"Vzz_1e21_V_per_m2": 6.27, "asymmetry": 0.12, "isotope": "95Mo", "quadrupole_coupling_size_MHz": 3.34, "highest_NQR_line_MHz": 0.999}, "Mo3": {"Vzz_1e21_V_per_m2": -7.17, "asymmetry": 0.5, "isotope": "95Mo", "quadrupole_coupling_size_MHz": 3.81, "highest_NQR_line_MHz": 1.09}, "C1": {"Vzz_1e21_V_per_m2": -2.47, "asymmetry": 0.72}, "C2": {"Vzz_1e21_V_per_m2": 2.79, "asymmetry": 0.3}, "C3": {"Vzz_1e21_V_per_m2": -2.14, "asymmetry": 0.18}, "C4": {"Vzz_1e21_V_per_m2": -3.64, "asymmetry": 0.82}, "C5": {"Vzz_1e21_V_per_m2": 1.74, "asymmetry": 0.39}, "C6": {"Vzz_1e21_V_per_m2": 3.56, "asymmetry": 0.35}, "C7": {"Vzz_1e21_V_per_m2": 2.7, "asymmetry": 0.21}, "C8": {"Vzz_1e21_V_per_m2": -3.6, "asymmetry": 0.79}, "O1": {"Vzz_1e21_V_per_m2": 4.41, "asymmetry": 0.33, "isotope": "17O", "quadrupole_coupling_size_MHz": 2.73, "highest_NQR_line_MHz": 0.803}, "O2": {"Vzz_1e21_V_per_m2": 3.62, "asymmetry": 0.8, "isotope": "17O", "quadrupole_coupling_size_MHz": 2.24, "highest_NQR_line_MHz": 0.613}, "O3": {"Vzz_1e21_V_per_m2": -3.69, "asymmetry": 0.85, "isotope": "17O", "quadrupole_coupling_size_MHz": 2.28, "highest_NQR_line_MHz": 0.618}, "O4": {"Vzz_1e21_V_per_m2": 5.07, "asymmetry": 0.1, "isotope": "17O", "quadrupole_coupling_size_MHz": 3.14, "highest_NQR_line_MHz": 0.94}, "O5": {"Vzz_1e21_V_per_m2": 5.39, "asymmetry": 0.18, "isotope": "17O", "quadrupole_coupling_size_MHz": 3.34, "highest_NQR_line_MHz": 0.994}, "O6": {"Vzz_1e21_V_per_m2": -13.9, "asymmetry": 0.73, "isotope": "17O", "quadrupole_coupling_size_MHz": 8.59, "highest_NQR_line_MHz": 2.38}, "O7": {"Vzz_1e21_V_per_m2": 3.05, "asymmetry": 0.2, "isotope": "17O", "quadrupole_coupling_size_MHz": 1.89, "highest_NQR_line_MHz": 0.563}, "O8": {"Vzz_1e21_V_per_m2": 3.02, "asymmetry": 0.12, "isotope": "17O", "quadrupole_coupling_size_MHz": 1.87, "highest_NQR_line_MHz": 0.558}, "O9": {"Vzz_1e21_V_per_m2": 4.25, "asymmetry": 0.38, "isotope": "17O", "quadrupole_coupling_size_MHz": 2.63, "highest_NQR_line_MHz": 0.768}, "O10": {"Vzz_1e21_V_per_m2": 4.72, "asymmetry": 0.27, "isotope": "17O", "quadrupole_coupling_size_MHz": 2.92, "highest_NQR_line_MHz": 0.864}, "O11": {"Vzz_1e21_V_per_m2": -3.38, "asymmetry": 0.95, "isotope": "17O", "quadrupole_coupling_size_MHz": 2.09, "highest_NQR_line_MHz": 0.558}, "N1": {"Vzz_1e21_V_per_m2": 7.35, "asymmetry": 0.91, "Vzz_axis": "at 18° to its shortest bond (to N)", "isotope": "14N", "quadrupole_coupling_size_MHz": 3.63, "highest_NQR_line_MHz": 3.55}, "N2": {"Vzz_1e21_V_per_m2": -6.29, "asymmetry": 0.79, "Vzz_axis": "at 88° to the line to its nearest atom, an H", "isotope": "14N", "quadrupole_coupling_size_MHz": 3.11, "highest_NQR_line_MHz": 2.95}, "N3": {"Vzz_1e21_V_per_m2": 1.87, "asymmetry": 0.81, "Vzz_axis": "at 88° to the line to its nearest atom, an H", "isotope": "14N", "quadrupole_coupling_size_MHz": 0.927, "highest_NQR_line_MHz": 0.883}, "H1": {"Vzz_1e21_V_per_m2": 3.35, "asymmetry": 0.16, "isotope": "2H", "quadrupole_coupling_size_MHz": 0.231, "highest_NQR_line_MHz": 0.183}, "H2": {"Vzz_1e21_V_per_m2": 2.71, "asymmetry": 0.09, "isotope": "2H", "quadrupole_coupling_size_MHz": 0.188, "highest_NQR_line_MHz": 0.145}, "H3": {"Vzz_1e21_V_per_m2": 2.86, "asymmetry": 0.08, "isotope": "2H", "quadrupole_coupling_size_MHz": 0.198, "highest_NQR_line_MHz": 0.153}, "H4": {"Vzz_1e21_V_per_m2": 2.82, "asymmetry": 0.07, "isotope": "2H", "quadrupole_coupling_size_MHz": 0.195, "highest_NQR_line_MHz": 0.15}, "H5": {"Vzz_1e21_V_per_m2": 2.93, "asymmetry": 0.06, "isotope": "2H", "quadrupole_coupling_size_MHz": 0.202, "highest_NQR_line_MHz": 0.155}, "H6": {"Vzz_1e21_V_per_m2": 3.56, "asymmetry": 0.11, "isotope": "2H", "quadrupole_coupling_size_MHz": 0.246, "highest_NQR_line_MHz": 0.191}, "H7": {"Vzz_1e21_V_per_m2": 2.9, "asymmetry": 0.12, "isotope": "2H", "quadrupole_coupling_size_MHz": 0.2, "highest_NQR_line_MHz": 0.156}, "H8": {"Vzz_1e21_V_per_m2": 3.8, "asymmetry": 0.1, "isotope": "2H", "quadrupole_coupling_size_MHz": 0.262, "highest_NQR_line_MHz": 0.204}, "H9": {"Vzz_1e21_V_per_m2": 2.79, "asymmetry": 0.08, "isotope": "2H", "quadrupole_coupling_size_MHz": 0.193, "highest_NQR_line_MHz": 0.149}, "H10": {"Vzz_1e21_V_per_m2": 2.82, "asymmetry": 0.07, "isotope": "2H", "quadrupole_coupling_size_MHz": 0.195, "highest_NQR_line_MHz": 0.15}}}, "ground_state": {"method": "r²SCAN+rVV10", "program": "dft", "energy_above_hull_meV_per_atom": 155, "magnetic_order": "none"}, "notes_on_the_results": {"notes": ["By Löwdin's projections, N1's p orbital along the axis of Vzz holds 1.01 electrons, and the two across it 1.41 each on average; N2's p orbital along the axis of Vzz holds 1.49 electrons, and the two across it 1.18 each on average; N3's p orbital along the axis of Vzz holds 1.20 electrons, and the two across it 1.36 each on average. These counts move charge from anions to cations, so they compare only between sites with like neighbours, and to about 0.03 electron. In our tests such counts followed large changes of a gradient, but not always those of about 10%.", "Where the asymmetry is near 1, Vzz's sign and axis say little."]}, "run_times": {"this_property": ["r²SCAN+rVV10 single point with electric field gradients (71 atoms, 60 k-points): 62 s on 16 vCPUs (AMD EPYC).", "r²SCAN+rVV10 single point (71 atoms, 60 k-points): 82 s on 16 vCPUs (AMD EPYC).", "Together these used 38 vCPU-minutes."]}}